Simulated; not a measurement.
{"formula": "BaNd2Ti3O10", "space_group": "P2_1/m", "property": "the electronic and static permittivities, Born charges and optical vibrations at Γ", "method": {"name": "the dielectric response, starting from the crystal as relaxed in revPBE+D3", "program": "our DFT code", "run_in": "revPBE+D3", "as_run": ["Our DFT code calculated the response to a field and the vibrations at Γ by perturbation theory in revPBE+D3, for the relaxed crystal."], "by_quantity": ["birefringence: revPBE+D3, of the electrons alone, at long wavelengths; in size", "refractive index: revPBE+D3, of the electrons alone, at long wavelengths"], "in_general": "Perturbation theory gives the electronic permittivity and, except in most magnets, the Born charges. Where it can't take the ground state's functional, another stands in. Harmonic vibrations give the ions' part. Against measurements, r²SCAN's electronic permittivity was typically 5% off (HSE06's 2%), at worst 31% high or 66% low, and the top frequency 3%. Across 120 crystals, r²SCAN's static permittivity was typically 4% off below 20, and 21% above. Our DFT code gives the electrons' response and force constants. A repeat uses VASP. Our own scripts take slopes where runs give only forces or Berry phases, impose symmetry and sum rules, find the modes, and apply Gonze and Lee's formulas.", "caveats": ["Our PAW files hold the 4f electrons of Nd in the core, as those of a trivalent ion, so its 4f moments and levels are left out unless a method treats that shell by name."]}, "notes": ["Our DFT code calculated the response to a field and the vibrations at Γ by perturbation theory in revPBE+D3, for the relaxed crystal."], "caution": "Some of these results are doubtful; see the notes after them.", "values": {"electronic_permittivity": 5.35, "static_permittivity": null, "refractive_index": 2.313, "birefringence": 0.115, "lowest_optical_vibration_at_Γ_in_cm⁻¹": -78, "highest_vibration_at_Γ_without_the_longitudinal_shift_in_cm⁻¹": 854, "highest_vibration_at_Γ_with_the_longitudinal_shift_in_cm⁻¹": 855}, "structure": {"cell": {"a": 7.727, "b": 7.622, "c": 14.346, "beta": 97.66}, "sites": [["Ba", "2e", 0.1284, 0.25, 0.5062], ["Ba", "2e", 0.6327, 0.25, 0.5268], ["Nd", "2e", 0.2153, 0.25, 0.8524], ["Nd", "2e", 0.2915, 0.25, 0.1631], ["Nd", "2e", 0.7066, 0.25, 0.8441], ["Nd", "2e", 0.7843, 0.25, 0.1399], ["Ti", "2a", 0, 0, 0], ["Ti", "2b", 0.5, 0, 0], ["Ti", "4f", 0.0687, 0.5023, 0.2924], ["Ti", "4f", 0.422, 0.4995, 0.7042], ["O", "2e", 0.0931, 0.25, 0.2955], ["O", "2e", 0.4223, 0.25, 0.7473], ["O", "2e", 0.5551, 0.25, 0.2891], ["O", "2e", 0.5573, 0.25, 0.9845], ["O", "2e", 0.935, 0.25, 0.9791], ["O", "2e", 0.9506, 0.25, 0.755], ["O", "4f", 0.0452, 0.0458, 0.1329], ["O", "4f", 0.0898, 0.5495, 0.4134], ["O", "4f", 0.1865, 0.5146, 0.7443], ["O", "4f", 0.2468, 0.0541, 0.9875], ["O", "4f", 0.3183, 0.519, 0.2709], ["O", "4f", 0.3845, 0.037, 0.5818], ["O", "4f", 0.4811, 0.5343, 0.8668]], "relaxed_in": "revPBE+D3", "starting_structure": "a calculated one from the Materials Project"}, "notes_on_the_results": {"notes": ["Electronic permittivity ε∞, with the ions held: 5.58 along b, and from 5.05 to 5.43 in the plane of a and c, with a mean of 5.35. Well below the gap and above the vibrations, the mean gives a refractive index of 2.313, and the birefringence is 0.115.", "Born charges in e, as means over directions, with their range over an element's sites: Ba +3.03 to +3.08, Nd +3.92 to +4.02, Ti +5.47 to +6.00, O −2.99 to −2.48.", "The static permittivity is too unsure to count as a result. A vibration at Γ is imaginary, at 78i cm⁻¹, so in revPBE+D3 the crystal would distort, unless zero-point motion or heat holds it. The ions' response holds only at a minimum. Moving the atoms along the vibration at 78i cm⁻¹ would lower the space group to P-1. From the electrons and the real vibrations alone, the static permittivity would be 340 along b, and from 27.9 to 109 in the plane of a and c, with a mean of 159.", "Optical vibrations at Γ, without the longitudinal shift, run from 78i to 854 cm⁻¹, and number 189. Other imaginary ones lie at 1i cm⁻¹. The lowest one's kinetic energy is 63% O and 36% Nd, and the highest one's 75% O and 25% Ti. With the field that a long polar wave brings, the highest frequency in any direction is 855 cm⁻¹.", "By site, the lowest vibration's kinetic energy is 24% O10, 14% O13, 13% Nd1, 13% O7 and 12% Nd3."], "on_the_method": {"caveats": ["The static permittivity is too unsure to count as a result. A vibration at Γ is imaginary, at 78i cm⁻¹, so in revPBE+D3 the crystal would distort, unless zero-point motion or heat holds it.", "Other imaginary ones lie at 1i cm⁻¹."]}}, "run_times": {"this_calculation": ["Our DFT code, revPBE+D3 DFPT Γ-point phonons, permittivity and Born charges with their ground state (64 atoms, 24 k-points, 192-point k-mesh for the field's response in a reduced basis): 88 min on 32 vCPUs (Intel Xeon)."]}}